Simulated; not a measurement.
{"formula": "SbAsTe3", "space_group": "C2/m", "property": "infrared spectrum", "method": {"name": "r²SCAN+rVV10, from the harmonic vibrations at Γ and the Born charges, with the response to a field in r²SCAN", "program": "dft", "known_error": "In our tests of r²SCAN on 200 measured infrared and Raman lines of 41 crystals, half of the frequencies were within 1.6% and nine in ten within 7%, soft ones worst, but no intensity was compared with a measurement."}, "notes": ["By symmetry, the optical modes are 10Ag + 5Bg, seen in Raman spectra alone; and 4Au + 8Bu, seen in infrared spectra alone.", "Only a few kinds of bond are examined in naming a mode's motion, so it may also stretch others.", "The lines are at their harmonic, transverse frequencies. Stability away from Γ wasn't calculated. Intensities are areas, averaged over directions and for a mole of the formula as it's written. A relative one has the largest as 100, and is null where symmetry forbids the line. Brackets give the direction of the field that is absorbed. Only the main shares of the kinetic energy are given.", "The remaining notes are on the crystal's structure and ground state.", "The ground state's two gaps alone don't show whether spin–orbit coupling has inverted the bands.", "Without spin–orbit coupling, a narrow gap in r²SCAN+rVV10 of a compound of Sb, Te, Hg or Tl can be too wide as well as too narrow.", "With spin–orbit coupling a gap in r²SCAN+rVV10 is usually too narrow, unless the bands are inverted, so it needn't be nearer the real one than the gap without."], "caution": "Some of these results are doubtful; see the notes after them.", "values": {"infrared_active_lines": 12, "strongest_line_cm-1": null}, "structure": {"cell": {"a": 14.746, "b": 4.151, "c": 10.344, "beta": 96.66}, "sites": [["Sb", "4i", 0.1984, 0, 0.1413], ["As", "4i", 0.3795, 0, 0.5556], ["Te", "4i", 0.0323, 0, 0.3021], ["Te", "4i", 0.2201, 0, 0.6518], ["Te", "4i", 0.381, 0, 0.0456]], "relaxed_in": "r²SCAN+rVV10", "starting_structure": "a calculated one, made by putting other elements into a structure from the Materials Project or the Crystallography Open Database and relaxing it with the learned potential PET-OMat"}, "ground_state": {"method": "r²SCAN+rVV10", "program": "dft", "energy_above_hull_meV_per_atom": 16, "magnetic_order": "none"}, "notes_on_the_results": {"notes": ["In r²SCAN+rVV10 the gap is only 0.26 eV, under the 0.3 eV that we ask of an infrared spectrum. So the spectrum's numbers are only as calculated, and none but the number of lines counts as a value.", "The Born charges, as means over directions and each element's atoms, are 6.46 for Sb, 4.29 for As and −3.59 for Te. A line's dipole needn't follow from the mean Born charges, since their principal values run from 2.80 to 8.43 for Sb, from 0.36 to 8.01 for As and from −5.88 to 0.46 for Te.", "Spin–orbit coupling may invert the bands, and these values, which leave it out, could then be far off.", "The remaining notes are on the crystal's structure and ground state.", "Another structure of this formula, one from Alexandria in space group Pnma, lies 6 meV per atom below the crystal."]}, "run_times": {"this_property": ["r²SCAN+rVV10 finite-difference Γ-point phonons with their ground state (10 atoms, 120 k-points): 3.9 min on 16 vCPUs (Intel Xeon).", "r²SCAN DFPT permittivity and Born charges with their ground state (10 atoms, 120 k-points, further k-points of its own for the field's response): 16 min on 4 vCPUs (AMD EPYC).", "Together these used 2.1 vCPU-hours."]}}